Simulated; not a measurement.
{"formula": "Co2Cr3O12", "space_group": "Pbcn", "property": "relaxed structure and formation energy", "method": {"name": "r²SCAN+U (U = 2.3 eV on Co and 1 eV on Cr)", "program": "dft", "known_error": "On oxides and halides with a U in our tests, it missed measured formation enthalpies by 0.03 eV per atom and volumes by 1% on average. Its competing phases and elements may have used any of our builds. Put on one zero, their energies agreed within 0.13 meV per atom in nine of ten, but about one magnetic run in fifty ended in another state."}, "notes": ["A learned potential took the relaxation's first steps, and DFT finished it. No distortion of lower symmetry was looked for, except any that an order of spins or orbitals brings, so the crystal may be unstable against one.", "The hull is built from a list of measured and predicted phases of these elements, in the same method. Most of those were relaxed by a learned potential and then loosely by DFT, which in a few left the potential's cell as it was.", "The energies of the metals with a U, and of O₂, F₂ and Cl₂, each have a shift that is fitted to measured formation enthalpies.", "A label such as Cr1 counts that element's sites, in the structure's order.", "The formation energy is relative to Co's fitted energy, Cr's fitted energy and O₂'s fitted energy.", "In our tests on oxides, the gap in r²SCAN with a U missed measured ones by 0.5 eV on average, and was about as often too wide as too narrow.", "r²SCAN+U can choose the wrong magnetic order, or give one to a crystal that really has none."], "caution": "Some of these results are doubtful; see the notes after them.", "values": {"formation_energy_eV_per_atom": -1.424, "energy_above_hull_meV_per_atom": 64, "band_gap_eV": 1.25, "gap_is_direct": false, "least_direct_gap_eV": 1.32, "density_g_per_cm3": 3.18, "volume_Å3_per_atom": 14.3, "magnetic_order": "antiferromagnetic", "kind_of_order_is_decided_in_this_method": false, "net_moment_μB_per_formula_unit": 0.0, "dimensions_of_bonding": 3, "is_polar": false, "nearest_neighbours_Å": {"Cr–O": 1.62, "Co–O": 1.85}, "neighbours": {"Co": "6 O at 1.85 to 2.03 Å [CoO₆ octahedron, uneven bonds]", "Cr1 and Cr2": "4 O at 1.62 to 1.68 Å [CrO₄ tetrahedron]", "O1, O2, O3, O4, O5 and O6": "1 Cr at 1.62 to 1.68 Å and 1 Co at 1.85 to 2.03 Å (Cr–O–Co 135 to 178°)"}, "shortest_distances_of_other_pairs_Å": {"Co–Cr": 3.35}, "lowest_mixture_of_other_formulas": [{"formula": "CoCrO4", "space_group": "Cmcm", "share_of_atoms": 0.706, "formation_energy_eV_per_atom": -1.587, "structure_is_from": "the Materials Project"}, {"formula": "Cr5O12", "space_group": "Pbcn", "share_of_atoms": 0.2, "formation_energy_eV_per_atom": -1.84, "structure_is_from": "the Materials Project"}, {"formula": "O2", "share_of_atoms": 0.094}], "energy_above_that_mixture_meV_per_atom": 64}, "structure": {"cell": {"a": 12.26, "b": 8.902, "c": 8.908}, "sites": [["Co", "8d", 0.1213, 0.2492, 0.04], ["Cr", "4c", 0, 0.5174, 0.25], ["Cr", "8d", 0.1473, 0.0906, 0.3817], ["O", "8d", 0.0262, 0.1572, 0.4112], ["O", "8d", 0.0523, 0.3797, 0.8814], ["O", "8d", 0.0964, 0.4071, 0.1806], ["O", "8d", 0.1463, 0.0973, 0.903], ["O", "8d", 0.1856, 0.1286, 0.2108], ["O", "8d", 0.2318, 0.1633, 0.5022]], "relaxed_in": "r²SCAN+U (U = 2.3 eV on Co and 1 eV on Cr)", "before_relaxation": {"source": "a calculated one from the Alexandria database", "space_group": "Pbcn", "cell": {"a": 12.536, "b": 9.011, "c": 9.058}, "sites": [["Co", "8d", 0.1211, 0.2492, 0.038], ["Cr", "4c", 0, 0.5188, 0.25], ["Cr", "8d", 0.1467, 0.0949, 0.3849], ["O", "8d", 0.0269, 0.1617, 0.4173], ["O", "8d", 0.0579, 0.377, 0.8759], ["O", "8d", 0.0927, 0.4085, 0.1726], ["O", "8d", 0.1458, 0.0936, 0.9088], ["O", "8d", 0.1814, 0.1315, 0.2127], ["O", "8d", 0.2328, 0.1685, 0.5026]]}}, "notes_on_the_results": {"notes": ["Through its 6 O, Co shares corners with 6 Cr. Through its 4 O, each Cr shares corners with 4 Co.", "Another structure of this formula, one from the Materials Project in space group P2_1/c, lies 3 meV per atom below the crystal, which counts as a tie, and its volume is about 3% smaller.", "The magnetic order is undecided, since the lowest states are too close to rank with confidence.", "The gap depends on the order: in r²SCAN+U and on the same k-points, another state, with a net moment of 8.0 μB per formula unit, has a gap that is 0.07 eV narrower.", "Occupations of the d shells' natural orbitals, out of 1 for each spin, with U = 2.3 eV on Co and 1 eV on Cr: Co, majority 0.99 × 3, 0.98 × 2 and minority 0.99, 0.36, 0.19, 0.18, 0.16; Cr1, majority 0.45, 0.44 × 2, 0.43, 0.42 and minority 0.45 × 2, 0.43, 0.41, 0.39; Cr2, 0.45, 0.44 × 2, 0.43, 0.41 in both spins.", "The electrons with a U may settle in several states, and this is the lowest that a search found in this cell.", "The band gap is indirect, from Γ to the zone-boundary point k = (0.5, 0.5, 0). The least direct gap lies at the zone-boundary point k = (0, 0.5, 0). Here k is in the reciprocal axes of the conventional cell."]}, "run_times": {"relaxation_and_ground_state": ["The learned potential PET-OMat, first guess at the structure, which DFT may not use (68 atoms): 19 s on 4 vCPUs (AMD EPYC).", "r²SCAN+U single point, 38 runs: from 14 s to 57 s (both of those: 68 atoms, 8 k-points, spin-polarised, light settings) on 16 vCPUs, summing to 20 min.", "r²SCAN+U single point (68 atoms, 8 k-points, light settings): 21 s on 4 vCPUs (AMD EPYC).", "r²SCAN+U search for the lowest filling of the orbitals, 3 runs (68 atoms, 4 k-points, spin-polarised, light settings): 57 s to 7.5 min each on 16 vCPUs (AMD EPYC), summing to 13 min.", "r²SCAN+U relaxation, 3 runs (68 atoms): from 42 s (18 k-points, 6 steps) to 2.3 min (24 k-points, spin-polarised, 10 steps) on 16 vCPUs (AMD EPYC), summing to 4.5 min.", "r²SCAN+U single point with band energies, 2 runs (68 atoms, 36 k-points, spin-polarised): 78 s (bands at 25 k-points) and 2.4 min (bands at 59 k-points) on 16 vCPUs (AMD EPYC).", "Together these used 11 vCPU-hours."]}}